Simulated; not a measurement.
{"formula": "BaLa2ZnO5", "space_group": "I4/mcm", "property": "elastic stiffness", "method": {"name": "r²SCAN, from the stresses under strains of about 1% with the atoms relaxed, at 0 K", "program": "dft", "known_error": "In our tests of r²SCAN on semiconductors and insulators without moments, the bulk modulus was typically 6% from the measured one (167 crystals), and the shear modulus 4%, mostly too high (57)."}, "notes": ["The constants are the independent ones, in Voigt's notation, with x along a and y in the plane of a and b.", "The first three moduli are a polycrystal's, as Hill's means of Reuss's and Voigt's bounds, and they give the sound speeds and the Debye temperature. The hydrostatic bulk modulus is a single crystal's, in the limit of zero pressure. The minimum conductivity is Cahill's estimate of what vibrations alone would carry in the same solid fully disordered, at high temperature, and isn't the crystal's.", "An elastically stable crystal can still have unstable vibrations.", "The remaining notes are on the crystal's structure and ground state.", "The gap in r²SCAN is typically 20 to 30% too narrow, by our tests."], "structure": {"cell": {"a": 6.905, "c": 11.588}, "sites": [["Ba", "4a", 0, 0, 0.25], ["La", "8h", 0.1747, 0.6747, 0], ["Zn", "4b", 0, 0.5, 0.25], ["O", "4c", 0, 0, 0], ["O", "16l", 0.1452, 0.6452, 0.3661]], "relaxed_in": "r²SCAN", "starting_structure": "a measured one from the Crystallography Open Database"}, "values": {"bulk_modulus_GPa": 118, "shear_modulus_GPa": 59.3, "young_modulus_GPa": 152, "poisson_ratio": 0.28, "elastically_stable": true, "elastic_constants_GPa": {"C11": 192, "C12": 87.0, "C13": 74.6, "C33": 206, "C44": 61.4, "C66": 56.9}, "density_g_per_cm3": 6.74, "hydrostatic_bulk_modulus_GPa": 118, "bulk_modulus_bounds_GPa": [118, 118], "shear_modulus_bounds_GPa": [59.2, 59.5], "universal_anisotropy_index": 0.03, "bulk_over_shear_modulus": 1.99, "young_moduli_along_x_y_z_GPa": [143, 143, 166], "linear_compressibilities_along_x_y_z_per_TPa": [2.84, 2.84, 2.8], "longitudinal_sound_speed_km_per_s": 5.41, "transverse_sound_speed_km_per_s": 2.97, "mean_sound_speed_km_per_s": 3.31, "debye_temperature_K": 396, "minimum_lattice_thermal_conductivity_W_per_m_K": 1.0}, "ground_state": {"method": "r²SCAN", "program": "dft", "energy_above_hull_meV_per_atom": 0, "magnetic_order": "none"}, "run_times": {"this_property": ["r²SCAN relaxation in a fixed cell for the elastic constants, 4 runs (18 atoms, 75 k-points): from 12 s (4 steps) to 15 s (5 steps) on 16 vCPUs (AMD EPYC), summing to 55 s."]}}